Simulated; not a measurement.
{"formula": "CeGdCu2O2Te2", "space_group": "P4mm", "property": "Bader charges", "method": {"name": "r²SCAN, with Bader's analysis of the density", "program": "our DFT code", "known_error": "In our tests on over 100 crystals, our DFT code's and VASP's mean charges of an element differed by 0.01 e in the median, and by about 0.3 e at most, in perchlorates, where our DFT code's match a calculation with all the electrons."}, "notes": ["A Bader charge is not an oxidation state: in a salt it's usually smaller, and in an alloy it also counts how the atoms share the space.", "Our own script averages the atoms' charges, and gives any maximum of the density on a bond between two like atoms of a non-metal or metalloid to those atoms.", "The values leave out spin–orbit coupling.", "The remaining notes are on the crystal's structure and ground state.", "r²SCAN leaves the 4f electron of trivalent Ce at the Fermi level, which can make an insulator a metal. A partly filled 4f shell has several states in r²SCAN, and a calculation can end in one that is up to 0.1 eV per atom above the lowest.", "Beside the open 4f shell of trivalent Ce, Eu or Yb, the gap in r²SCAN usually opens at the 4f levels, and was 4 to 8 times too narrow in our tests on five oxides.", "r²SCAN can choose the wrong magnetic order, or give one to a crystal that really has none."], "caution": "The crystal's structure or ground state is in some doubt; see the notes after the results.", "values": {"mean_charges_e": {"Ce": 1.98, "Gd": 2.05, "Cu": 0.24, "O": -1.36, "Te": -0.89}, "mean_basin_volumes_Å3": {"Ce": 19.0, "Gd": 16.3, "Cu": 14.5, "O": 13.1, "Te": 32.8}}, "structure": {"cell": {"a": 4.078, "c": 9.375}, "sites": [["Ce", "1a", 0, 0, 0], ["Gd", "1b", 0.5, 0.5, 0.2427], ["Cu", "2c", 0.5, 0, 0.6217], ["O", "2c", 0.5, 0, 0.1279], ["Te", "1a", 0, 0, 0.4414], ["Te", "1b", 0.5, 0.5, 0.8006]], "relaxed_in": "r²SCAN", "starting_structure": "a calculated one from the Open Quantum Materials Database"}, "ground_state": {"method": "r²SCAN", "program": "our DFT code", "energy_above_hull_meV_per_atom": 29, "magnetic_order": "antiferromagnetic"}, "notes_on_the_results": {"notes": ["The remaining notes are on the crystal's structure and ground state.", "In its magnetic order, a distortion shifts atoms by up to 0.02 Å, which is averaged out in the structure that is given."]}, "run_times": {"this_property": ["Our DFT code, r²SCAN single point with Bader charges (16 atoms, 126 k-points, spin-polarised): 15 min on 16 vCPUs (Intel Xeon)."]}}